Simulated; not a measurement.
{"formula": "NpHCl2", "space_group": "P6_3/mmc", "property": "relaxed structure and formation energy", "method": {"name": "r²SCAN+rVV10", "program": "dft", "known_error": "On compounds of Pa to Cm in our tests, with or without rVV10, it missed over 50 measured formation enthalpies by 0.07 to 0.08 eV per atom and 147 volumes by 2.2% on average."}, "notes": ["A learned potential took the relaxation's first steps, and DFT finished it. No distortion of lower symmetry was looked for, except any that an order of spins or orbitals brings, so the crystal may be unstable against one.", "The values with spin–orbit coupling rest on a further run, with no atom moved and the spins started along c. All the others leave it out. With Pa to Cm we haven't tested the coupling's effect on the formation energy against measurement, and it can differ much between functionals and between programs.", "The hull is built from a list of measured and predicted phases of these elements, in the same method. Most of those were relaxed by a learned potential and then loosely by DFT, which in a few left the potential's cell as it was.", "In our tests the cohesive energies of Th to Cm missed by up to 1 eV per atom.", "The formation energy leaves out zero-point energy, which matters with so much hydrogen.", "The formation energy is relative to α-Np, H₂ molecules and Cl₂ molecules.", "Our list of phases has no other structure of this formula, so none was compared.", "A partly filled 5f shell has several states in r²SCAN, and a calculation can end in one that is up to 0.1 eV per atom above the lowest, with another gap and another ranking of the magnetic orders.", "The moments on neptunium are the spins alone, without the orbital moment, which opposes the spin and is usually as large or larger. The real moments on neptunium, and their order, may be quite different, or they may vanish.", "Neptunium has no stable isotope, so this crystal is radioactive.", "Its gap is called direct or indirect in the zone of the magnetic cell, which is twice as large as the crystal's primitive cell and folds its bands. r²SCAN puts the filled 5f levels of neptunium too high and the empty ones too low, so the real gap may be much wider than r²SCAN's, as it was by 1.5 to 2 eV in our tests of three dioxides.", "With spin–orbit coupling a gap in r²SCAN+rVV10 is usually too narrow, so it needn't be nearer the real one than the gap without.", "r²SCAN+rVV10 can choose the wrong magnetic order, or give one to a crystal that really has none."], "caution": "Some of these results are doubtful; see the notes after them.", "structure": {"cell": {"a": 3.897, "c": 12.899}, "sites": [["Np", "2b", 0, 0, 0.25], ["H", "2c", "1/3", "2/3", 0.25], ["Cl", "4f", "1/3", "2/3", 0.6117]], "relaxed_in": "r²SCAN+rVV10", "before_relaxation": {"source": "a calculated one from the Alexandria database", "space_group": "P6_3/mmc", "cell": {"a": 3.821, "c": 14.092}, "sites": [["Np", "2b", 0, 0, 0.25], ["H", "2c", "1/3", "2/3", 0.25], ["Cl", "4f", "1/3", "2/3", 0.6226]]}}, "values": {"formation_energy_eV_per_atom": -1.885, "energy_above_hull_meV_per_atom": 9, "cohesive_energy_eV_per_atom": 4.35, "band_gap_eV": 1.73, "gap_is_direct": true, "least_direct_gap_eV": 1.73, "density_g_per_cm3": 6.05, "volume_Å3_per_atom": 21.21, "magnetic_order": "antiferromagnetic", "kind_of_order_is_decided_in_this_method": true, "net_moment_μB_per_formula_unit": 0.0, "formation_energy_with_spin_orbit_eV_per_atom": -1.83, "band_gap_with_spin_orbit_eV": 1.52, "dimensions_of_bonding": 2, "is_polar": false, "nearest_neighbours_Å": {"Np–H": 2.25, "Np–Cl": 2.87}, "neighbours": {"Np": "3 H at 2.25 Å and 6 Cl at 2.87 Å", "H": "3 Np at 2.25 Å", "Cl": "3 Np at 2.87 Å"}, "shortest_distances_of_other_pairs_Å": {"Np–Np": 3.9}, "lowest_mixture_of_other_formulas": [{"formula": "NpCl3", "space_group": "P6_3/m", "share_of_atoms": 0.667, "formation_energy_eV_per_atom": -2.533, "structure_is_from": "the Materials Project"}, {"formula": "NpH3", "space_group": "Pm-3n", "share_of_atoms": 0.333, "formation_energy_eV_per_atom": -0.618, "structure_is_by_analogy": true}], "energy_above_that_mixture_meV_per_atom": 9}, "notes_on_the_results": {"notes": ["Through its 3 H and 6 Cl, Np shares faces with 6 Np.", "The strongest bonds, judged by their lengths, form layers, and the shortest contact between those is Cl–Cl at 3.66 Å.", "In its magnetic order, a distortion shifts atoms by up to 0.04 Å, which is averaged out in the structure that is given."]}, "run_times": {"relaxation_and_ground_state": ["The learned potential PET-OMat, first guess at the structure, which DFT may not use (8 atoms): 9 s on 4 vCPUs (Intel Xeon).", "r²SCAN+rVV10 single point, 11 runs (spin-polarised): from 13 s (8 atoms, 98 k-points, light settings) to 59 s (16 atoms, 64 k-points, light settings) on 4 vCPUs, summing to 5.6 min.", "r²SCAN+rVV10 single point, 15 runs (spin-polarised): from 11 s (16 atoms, 64 k-points, light settings) to 7.5 min (16 atoms, 120 k-points) on 16 vCPUs, summing to 25 min.", "r²SCAN+rVV10 relaxation, 12 runs (spin-polarised): from 26 s (8 atoms, 300 k-points, 2 steps) to 22 min (16 atoms, 36 k-points, 11 steps) on 16 vCPUs (Intel Xeon), summing to 85 min.", "r²SCAN+rVV10 relaxation (16 atoms, 120 k-points, spin-polarised, 9 steps): 19 min on 32 vCPUs (Intel Xeon).", "r²SCAN+rVV10 relaxation, with its SCF unconverged, 4 runs (16 atoms, spin-polarised): from 92 s (36 k-points) to 5.8 min (120 k-points) on 16 vCPUs (Intel Xeon), summing to 14 min.", "r²SCAN+rVV10 single point with band energies, 2 runs (16 atoms, 120 k-points, spin-polarised): 5.4 min (bands at 75 k-points) and 8.1 min (bands at 12 k-points) on 16 vCPUs (Intel Xeon).", "r²SCAN+rVV10 single point with band energies (16 atoms, 15 k-points, bands at 7 k-points, spin-polarised): 4.5 min on 4 vCPUs (Intel Xeon).", "r²SCAN+rVV10+SOC single point with band energies, 2 runs (16 atoms, 15 k-points): 5.3 min (bands at 7 k-points) and 6.2 min (with a search for the band edges over many further k-points) on 16 vCPUs.", "Together these used 51 vCPU-hours."]}}